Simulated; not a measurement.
{"formula": "Ti6NiSb2", "space_group": "P-62m", "property": "Mössbauer parameters", "of": {"nucleus": "121Sb"}, "method": {"name": "r²SCAN", "program": "dft", "known_error": "In our tests its isomer shifts missed 16 measured ones by 0.5 mm/s on average, and its quadrupole couplings missed 83 measured ones of various elements, three of them Sb's, by 10% in the median."}, "notes": ["The parameters are for atoms at rest. Velocities are for the γ ray of 37.13 keV. The coupling is eQVzz, for the ground level's tabulated quadrupole moment Q of −543 mb (Stone, IAEA, INDC(NDS)-0833, 2021).", "The hyperfine field rests on the calculated magnetic order, leaves out its orbital and dipolar parts, and isn't given as a value. At Sb in Pd₂MnSb it was 15% too large (Phys. Rev. C 13, OSTI 7362589).", "The isomer shift is against InSb, from the density at the nucleus by a straight line that is fitted to the measured shifts of 16 sites. In our tests that line put InSb itself at +0.47 mm/s, and not at zero. How well it ranks similar crystals hasn't been tested.", "Spin–orbit coupling is left out, which can move the gradients at and beside Sb. In our tests it moved some heavy elements' by next to nothing, and Bi's in Bi₂Se₃ by over half.", "The gradients are those of the magnetic state, whose order, uneven filling of the orbitals or slight distortion can give a site a gradient or an asymmetry that the structure's symmetry forbids."], "caution": "The crystal's structure or ground state is in some doubt; see the notes after the results.", "values": {"sites": {"Sb": {"isomer_shift_mm_per_s": 2.1, "quadrupole_coupling_mm_per_s": -2.58, "Vzz_1e21_V_per_m2": 5.87, "asymmetry": 0.08, "Vzz_axis": "along c", "contact_hyperfine_field_T": null}}}, "structure": {"cell": {"a": 7.238, "c": 3.463}, "sites": [["Ti", "3f", 0.3928, 0, 0], ["Ti", "3g", 0.7627, 0, 0.5], ["Ni", "1a", 0, 0, 0], ["Sb", "2d", "1/3", "2/3", 0.5]], "relaxed_in": "r²SCAN", "starting_structure": "a calculated one from the Open Quantum Materials Database"}, "ground_state": {"method": "r²SCAN", "program": "dft", "energy_above_hull_meV_per_atom": 0, "magnetic_order": "antiferromagnetic"}, "notes_on_the_results": {"notes": ["At Sb the calculation gives a contact hyperfine field of zero.", "By Löwdin's projections, Sb's valence shell holds 1.53 s and 3.90 p electrons, of which the p orbital along the axis of Vzz holds 1.24 electrons, and the two across it 1.33 each on average. These counts move charge from anions to cations, so they compare only between sites with like neighbours, and to about 0.03 electron. In our tests an imbalance of under 0.2 electron followed the gradient poorly. In a few test crystals an s electron was worth about −19 mm/s of shift, and a p electron +1.", "The remaining notes are on the crystal's structure and ground state.", "Only some starts reach its moments, and DFT often gives such a metal moments that the real one lacks, so this one's may not be real.", "In its magnetic order, a distortion strains the crystal by up to 0.2%, which is averaged out in the structure that is given."]}, "run_times": {"this_property": ["r²SCAN single point with electric field gradients, 2 runs (18 atoms, spin-polarised): 2.2 min (300 k-points) and 2.9 min (600 k-points) on 16 vCPUs (AMD EPYC).", "r²SCAN single point (18 atoms, 512 k-points, spin-polarised): 3.4 min on 16 vCPUs (AMD EPYC).", "Together these used 2.3 vCPU-hours."]}}